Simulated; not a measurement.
{"title": "Diffusion of Mg through Ta₅N₆, as an interstitial", "series": ["Guests in Ta₅N₆, between the sites", "Mg in conducting nitrides, between the sites"], "method": "Plane-wave PAW DFT in our DFT code, in a neutral periodic cell of the ideal crystal, of fixed size, at 0 K, with no zero-point energy or spin–orbit coupling. The learned potentials PET-MAD-S 1.6 and PET-OMat-S 1.0 proposed starting structures, and give none of the values. r²SCAN relaxed them with quicker settings: a 2×2×1 k-mesh, a smearing of 0.2 eV, coarser grids, larger cores for a host's late metals, and plane waves that fade out around 390 eV. r²SCAN's energies are single points at those structures, on a 7×7×3 mesh (interpolated from a coarser one) with that cutoff at 510 eV and a search for lower electronic and magnetic states, and are extrapolated from a smearing of 0.1 eV to none. PBEsol, RPBE and optB86b-vdW gave single points on the coarse mesh, with spin only where r²SCAN has moments and with those structures stretched to each one's own lattice, and take r²SCAN's correction for the mesh. Tantalum has 13 valence electrons.", "search": "As the barrier was high, each potential led a search of its own. In the one that is kept, the potential found 28 forms and tried 94 paths between them. Over both, r²SCAN made 43 relaxations, screened the saddles that could matter by single points, and made 21 climbing-image elastic bands, from bent starts. No saddle's vibrations were calculated. The search lets the guest push out a host atom that stays near, but adds no other defect to the ideal crystal. This is diffusion through the perfect lattice, while in a real film grain boundaries are often much faster.", "definitions": "The migration barrier is the highest saddle of the lowest path found on which the guest can travel without end, over the defect's lowest form. The highest saddle over the guest's own element is the solution energy plus the barrier. The guest comes from hexagonal close-packed Mg. A relaxation volume is by how much the defect would swell the crystal at a fixed shape (which the bulk modulus also assumes), and directions are on the conventional cell's three axes.", "known_errors": "Interstitials' barriers in compounds haven't been checked against measurements. In tests, a final mesh 1.6 times as dense moved 9 barriers by 0.01 eV on average (0.4% of their size, and 0.03 eV at most), and 21 vacancies' formation energies by 0.03 eV on average (1.4% of their size, and 0.13 eV at most). Cells of twice the size moved 14 barriers by 0.09 eV on average (3.0% of their size, and 0.39 eV at most), and 12 vacancies' formation energies by 0.07 eV on average (2.3% of their size, and 0.29 eV at most). VASP in our DFT code's place moved 7 barriers by 0.01 eV on average (0.3% of their size, and 0.02 eV at most), and 4 vacancies' formation energies by 0.01 eV on average (0.3% of their size, and 0.02 eV at most). The search can miss a lower path or form. Of 53 routes that a test searched again, twice as hard and with other potentials, 4 ended with a saddle or a resting form over 0.1 eV lower, and 2 with one that much higher, by up to 23% of the barrier. ", "host": {"name": "Ta₅N₆", "structure": "Nb₅N₆ type, with ordered metal vacancies", "space_group": "P6_3/mcm (193)", "r²SCAN lattice constants, Å": [5.186, 5.186, 10.42], "r²SCAN bulk modulus, GPa": 306, "supercell": "176 sites, at least 10.37 Å from their images", "formation energy, eV per atom": {"r²SCAN": -1.3, "PBEsol": -1.31, "RPBE": -0.93, "optB86b-vdW": -1.3}, "r²SCAN mean Bader charges, e": {"Ta": 2.05, "N": -1.71}}, "values": {"migration barrier, eV": {"r²SCAN": 3.6, "PBEsol": 3.8, "RPBE": 3.36, "optB86b-vdW": 3.65}, "solution energy, eV": {"r²SCAN": -0.25, "PBEsol": -0.26, "RPBE": 0.18, "optB86b-vdW": -0.37}, "highest saddle over the guest's own element, eV": {"r²SCAN": 3.35, "PBEsol": 3.54, "RPBE": 3.54, "optB86b-vdW": 3.28}, "directions": "That barrier is for travel within the (0 0 1) plane or any equivalent.", "migration barrier in all three dimensions (an upper bound), eV": {"PBEsol": 8.54, "RPBE": 7.88, "optB86b-vdW": 8.38}}, "rates": {"about": "Each is log₁₀ of a rate in s⁻¹, as ν exp(−E/kT) with that functional's energy. ν is 7.4 THz, the frequency in a sine-shaped well of the limiting hop's r²SCAN height, length and mass. That leaves out the entropy and the number of equivalent hops, which can add two or more decades, and an error of 0.1 eV is 0.75 decades at 400 °C.", "one interstitial's passages over the highest saddle": {"100 °C": {"r²SCAN": -35.8, "PBEsol": -38.5, "RPBE": -32.5, "optB86b-vdW": -36.4}, "400 °C": {"r²SCAN": -14.1, "PBEsol": -15.6, "RPBE": -12.3, "optB86b-vdW": -14.4}, "800 °C": {"r²SCAN": -4.1, "PBEsol": -5.0, "RPBE": -2.9, "optB86b-vdW": -4.3}}}, "the lowest form, in r²SCAN": {"form": "The guest lies off the sites, 2.18 Å from the nearest.", "guest's nearest atoms' distances, Å": {"N": [2.14, 2.14, 2.15, 2.15, 2.15, 2.15]}, "guest's Bader charge, e": 1.73, "guest's Bader volume, Å³": 4.3, "guest's moment, μB": 0.0, "relaxation volume, Å³": 4.6, "atoms around the guest (x y z from it, Å)": "N -0.87 -1.51 1.24; N 0.87 1.51 -1.24; N -1.75 -0.01 -1.25; N -0.87 1.52 1.25; N 1.75 0.01 1.25; N 0.87 -1.52 -1.25; Ta 0.01 -3.10 0.00; Ta -2.68 -1.54 0.00; Ta 2.68 1.54 0.00; Ta 0.00 3.10 0.00; Ta -0.85 1.45 -2.64; Ta -1.68 0.01 2.64; Ta 1.68 -0.01 -2.64; Ta 0.85 -1.45 2.64; Ta -2.72 1.57 0.00; Ta 2.72 -1.57 0.00; Ta -0.85 -1.48 -2.64; Ta 0.85 1.48 2.64"}, "the highest saddle, in r²SCAN": {"on a hop in which": "the guest moves 2.9 Å", "guest's nearest atoms' distances, Å": {"N": [1.85, 1.85]}, "guest's Bader charge, e": 1.7, "guest's Bader volume, Å³": 5.0, "guest's moment, μB": 0.0, "relaxation volume, Å³": 11.5, "atoms around the guest (x y z from it, Å)": "N 1.05 0.05 1.52; N -1.12 0.01 -1.47; N 1.59 1.42 -1.27; N -1.68 1.46 1.24; N 1.70 -1.46 -1.26; N -1.73 -1.44 1.28; Ta 2.73 0.09 0.03; Ta -2.77 -0.07 -0.03; Ta 0.75 -0.02 -2.69; Ta -0.81 0.01 2.69; N 0.91 -2.99 1.29; N -0.94 2.98 -1.35; N 0.92 2.99 1.38; N -0.96 -3.03 -1.27"}, "path": {"about": "Energies here are r²SCAN's with the quicker settings, over form A, which is the lowest with the final ones. These hops can be repeated without end in this periodic cell, if perhaps not in an endless crystal, and each round advances the guest by 7.78 Å along [1 0 0] on average.", "forms": {"A": {"energy, eV": 0.0, "form": "The guest lies off the sites, 2.18 Å from the nearest."}, "B": {"energy, eV": 1.04, "form": "The guest lies off the sites, 2.15 Å from the nearest. Empty or shared site: Ta (6.0 Å from the guest). An atom of Ta (5.0 Å from the guest) lies off the sites, 2.09 Å from an atom of N."}, "C": {"energy, eV": 1.72, "form": "The guest lies off the sites, 2.08 Å from the nearest. Empty or shared sites: Ta (2.9 Å from the guest), Ta (5.9 Å from the guest). An atom of Ta (4.9 Å from the guest) lies off the sites, 1.97 Å from an atom of N. An atom of Ta (4.9 Å from the guest) lies off the sites, 1.93 Å from an atom of N."}, "D": {"energy, eV": 1.4, "form": "The guest is on a site of Ta, 0.04 Å from its centre. Empty or shared site: Ta (3.0 Å from the guest). An atom of Ta (3.0 Å from the guest) lies off the sites, 2.04 Å from an atom of N. An atom of Ta (3.0 Å from the guest) lies off the sites, 2.09 Å from an atom of N."}}, "hops": [{"from": "B", "to": "C", "in which": "an atom of Ta moves 2.59 Å", "top, eV": 3.73}, {"from": "C", "to": "D", "in which": "the guest moves 2.9 Å", "top, eV": 3.73}, {"from": "D", "to": "D", "in which": "the guest moves 2.95 Å", "top, eV": 3.75}, {"from": "D", "to": "C", "in which": "the guest moves 2.9 Å", "top, eV": 3.73}, {"from": "C", "to": "B", "in which": "an atom of Ta moves 2.59 Å", "top, eV": 3.73}]}, "notes_on_the_results": {"doubts": ["In r²SCAN this ideal crystal would gain by forming vacancies at any chemical potentials, so a real one probably differs from it, and nothing is given for an equilibrium."]}, "run_times": ["r²SCAN relaxation of the perfect supercell, in our DFT code (176 atoms): 78 s on 16 vCPUs (AMD EPYC).", "r²SCAN single points at the full cutoff, on the fine mesh with a search for lower electronic states, and on the coarse mesh, in our DFT code (176 atoms): 936 s on 32 vCPUs (Intel Xeon).", "single points in PBEsol, RPBE, optB86b-vdW, in our DFT code (176 atoms): 136 s on 8 vCPUs (AMD EPYC).", "relaxations of a reference crystal or molecule in each functional, in our DFT code, 8 runs (1 to 22 atoms): 5 to 45 s each on 8 vCPUs (AMD EPYC).", "a search for forms and paths with the learned potential PET-MAD-S 1.6, which only proposes structures (177 atoms): 6,074 s on 8 vCPUs (AMD EPYC).", "a stretch of the search for the lowest path, which is many r²SCAN relaxations and elastic bands, in our DFT code, 2 runs (177 atoms): 261 to 618 s each on one H100.", "a search for forms and paths with the learned potential PET-OMat-S 1.0, which only proposes structures (177 atoms): 1,867 s on 8 vCPUs (Intel Xeon).", "r²SCAN single points at the full cutoff, on the fine mesh with a search for lower electronic states, and on the coarse mesh, in our DFT code, 5 runs (177 atoms): 42 to 61 s each on one H100.", "single points in PBEsol, RPBE, optB86b-vdW, in our DFT code (177 atoms): 29 s on one H100."]}